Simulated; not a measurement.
{"formula": "MgRuTeO6", "space_group": "P4_2nm", "property": "effective masses", "method": {"name": "r²SCAN without spin–orbit coupling or phonons, as the bare bands' conductivity masses, averaged over each edge's carriers at 300 K", "program": "The DFT code and BoltzTraP2 26.3.1", "known_error": "We have no test on magnets or on bands as narrow as its electrons' and holes', whose masses depend strongly on the functional, and whose real carriers often hop as small polarons."}, "notes": ["A carrier's mass is the harmonic mean over directions.", "The distance to the next band is the least at one k-point, among the states within 0.1 eV of the edge.", "Spin–orbit coupling on its heavy atoms can change the masses markedly.", "The moments are held in their order, which a real crystal may have lost at 300 K. Another order, even of nearly the same energy, can halve or double a heavy mass.", "Values are capped at 50 mₑ. A heavier mass is only rough, and the interpolation's noise can make it far too light.", "The remaining notes are on the crystal's structure and ground state.", "The magnetic orders were compared without spin–orbit coupling, which is strong on Ru, and can change which is lowest.", "r²SCAN can choose the wrong magnetic order, or give one to a crystal that really has none."], "caution": "Some of these results are doubtful; see the notes after them.", "structure": {"cell": {"a": 4.596, "c": 9.228}, "sites": [["Mg", "2a", 0, 0, 0], ["Ru", "2a", 0, 0, 0.3329], ["Te", "2a", 0, 0, 0.6661], ["O", "4c", 0.189, 0.189, 0.4996], ["O", "4c", 0.1971, 0.1971, 0.8248], ["O", "4c", 0.202, 0.202, 0.1661]], "relaxed_in": "r²SCAN", "starting_structure": "a calculated one from the Alexandria database"}, "values": {"electron_mass_mₑ": 6.7, "electron_masses_by_direction_mₑ": {"in the ab plane": 4.7, "along c": "over 50"}, "electron_density_of_states_mass_mₑ": 14, "effective_density_of_conduction_states_at_300_K_per_cm3": 1.3e+21, "distance_to_the_next_conduction_band_of_its_spin_eV": 0.0, "hole_mass_mₑ": 3.9, "hole_masses_by_direction_mₑ": {"in the ab plane": 9.4, "along c": 1.8}, "hole_density_of_states_mass_mₑ": 9.3, "effective_density_of_valence_states_at_300_K_per_cm3": 7.1e+20, "distance_to_the_next_valence_band_of_its_spin_eV": 0.07}, "ground_state": {"method": "r²SCAN", "program": "dft", "energy_above_hull_meV_per_atom": 0, "magnetic_order": "antiferromagnetic"}, "notes_on_the_results": {"notes": ["Electrons: 4.68 mₑ in the ab plane and 57 along c, with a harmonic mean of 6.74. Their density-of-states mass, with all bands and valleys, is 13.8 mₑ. At the edge's own wavevector, the next band of its spin lies 0.04 eV higher. Among the states within 0.1 eV of the edge, that vertical distance falls to zero.", "The gap of these bands, 0.97 eV, is well under HSE06's, 2.44, so their edges may be other states than the real ones, or have other shapes.", "The magnetic cell is twice as large as the crystal's primitive cell. That folds the bands, so the next band can be the same one, brought from another wavevector.", "The remaining notes are on the crystal's structure and ground state.", "Without a U, the gap in r²SCAN of a compound with moments on an open d shell can be several times too narrow."]}, "run_times": {"this_property": ["r²SCAN single point with band energies, 6 runs (36 atoms, 100 k-points, spin-polarised): from 23 s (bands at 2 k-points) to 4.5 min (bands at 320 k-points) on 16 vCPUs, summing to 15 min.", "BoltzTraP2, band interpolation and Boltzmann transport (36 atoms, 16 bands, 347 irreducible k-points): 6 s on 4 vCPUs (Intel Xeon).", "Together these used 4.0 vCPU-hours."]}}